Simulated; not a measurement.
{"formula": "Ba4ZrTi3O12", "space_group": "I4mm", "property": "elastic stiffness", "method": {"name": "r²SCAN, from the stresses under small strains with the atoms relaxed, at 0 K", "program": "dft", "known_error": "In our tests of r²SCAN on semiconductors and insulators without moments, the bulk modulus was typically 6% from the measured one (167 crystals), and the shear modulus 4%, mostly too high (57)."}, "notes": ["The remaining notes are on the crystal's structure and ground state.", "The gap in r²SCAN is typically 20 to 30% too narrow, by our tests."], "caution": "Some of these results are doubtful; see the notes after them.", "values": {"bulk_modulus_GPa": null, "shear_modulus_GPa": null, "young_modulus_GPa": null, "poisson_ratio": null, "elastically_stable": null, "elastic_constants_GPa": null, "density_g_per_cm3": 6.06}, "structure": {"cell": {"a": 8.073, "c": 8.209}, "sites": [["Ba", "8c", 0.2493, 0.2493, 0], ["Zr", "2a", 0, 0, 0.2525], ["Ti", "2a", 0, 0, 0.7505], ["Ti", "4b", 0, 0.5, 0.2376], ["O", "2a", 0, 0, -0.0004], ["O", "2a", 0, 0, 0.5147], ["O", "4b", 0, 0.5, 0.0163], ["O", "8d", 0.2496, 0, 0.7561], ["O", "8d", 0.2585, 0, 0.2594]], "relaxed_in": "r²SCAN", "starting_structure": "an ordered model of a disordered alloy, made by putting other elements into a structure from the Materials Project or the Crystallography Open Database and relaxing it with the learned potential PET-OMat"}, "ground_state": {"method": "r²SCAN", "program": "dft", "energy_above_hull_meV_per_atom": 7, "magnetic_order": "none"}, "notes_on_the_results": {"notes": ["A strain of about 1% moves atoms by up to 0.11 Å, which gains up to 3 meV per atom, so the crystal is unstable or nearly so, and there are no reliable elastic constants.", "A linear fit to the stresses all the same gives, in GPa, C₁₁ = 298, C₁₂ = 104, C₁₃ = 94.5, C₃₃ = 197, C₄₄ = 90.9, C₆₆ = 118 (atoms relaxed under strains of about 1%, x along a and y in the plane of a and b). Hill's mean of those gives a bulk modulus of 150 GPa and a shear modulus of 91.6 GPa. These numbers may be far off, and don't count as results."]}, "run_times": {"this_property": ["r²SCAN relaxation in a fixed cell for the elastic constants, 4 runs (20 atoms, 4×4×4 k-mesh): from 22 s (6 steps) to 36 s (7 steps) on 16 vCPUs (AMD EPYC), summing to 1.9 min."]}}